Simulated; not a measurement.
{"formula": "Tl3Pb2PaS6", "space_group": "C2/m", "property": "Bader charges", "method": {"name": "r²SCAN+rVV10, with Bader's analysis of the density", "program": "our DFT code", "known_error": "In our tests on over 100 crystals, our DFT code's and VASP's mean charges of an element differed by 0.01 e in the median, and by about 0.3 e at most, in perchlorates, where our DFT code's match a calculation with all the electrons."}, "notes": ["A Bader charge is not an oxidation state: in a salt it's usually smaller, and in an alloy it also counts how the atoms share the space.", "Our own script averages the atoms' charges, and gives any maximum of the density on a bond between two like atoms of a non-metal or metalloid to those atoms.", "The values leave out spin–orbit coupling.", "The remaining notes are on the crystal's structure and ground state.", "Few compounds of Pa have been made, so a missing competing phase is likelier than usual.", "With spin–orbit coupling a gap in r²SCAN+rVV10 is usually too narrow, so it needn't be nearer the real one than the gap without."], "caution": "The crystal's structure or ground state is in some doubt; see the notes after the results.", "values": {"mean_charges_e": {"Tl": 0.61, "Pb": 1.08, "Pa": 2.3, "S": -1.05}, "mean_basin_volumes_Å3": {"Tl": 30.4, "Pb": 24.6, "Pa": 18.9, "S": 28.4}}, "structure": {"cell": {"a": 7.283, "b": 12.466, "c": 7.633, "beta": 107.9}, "sites": [["Tl", "2a", 0, 0, 0], ["Tl", "4g", 0, 0.328, 0], ["Pb", "4h", 0, 0.1661, 0.5], ["Pa", "2d", 0, 0.5, 0.5], ["S", "4i", 0.2727, 0, 0.7174], ["S", "8j", 0.2187, 0.3488, 0.7056]], "relaxed_in": "r²SCAN+rVV10", "starting_structure": "a calculated one from the Alexandria database"}, "ground_state": {"method": "r²SCAN+rVV10", "program": "our DFT code", "energy_above_hull_meV_per_atom": 0, "magnetic_order": "none"}, "notes_on_the_results": {"notes": ["The remaining notes are on the crystal's structure and ground state.", "Spin–orbit coupling narrows the gap in r²SCAN+rVV10 little, if at all. In our tests on such compounds of Pb, Bi or Po, that gap was typically 20 to 30% narrower than HSE06's, which may itself be too wide."]}, "run_times": {"this_property": ["Our DFT code, r²SCAN+rVV10 single point with Bader charges (12 atoms, 5×5×5 k-mesh): 17 s on 16 vCPUs (Intel Xeon)."]}}